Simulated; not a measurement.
{"formula": "Zn3InAlO6", "space_group": "R3m", "property": "refractive index and optical absorption", "method": {"name": "r²SCAN by independent particles, moved to HSE06's gap, without excitons, local fields, phonons or spin–orbit coupling", "program": "dft", "known_error": "In our tests on 54 crystals with direct gaps over 1.2 eV, it missed the refractive index measured below the gap by 3% on average, while Abbe numbers were about a quarter too high, and absorption near the edge was often only half the measured."}, "notes": ["The onsets share the error of HSE06's gap. In our tests on 31 oxides and halides of Zn, Cd, Ga, In, Ge, Sn or Sb, HSE06's gap was nearly always narrower than the measured one, by 0.55 eV on average.", "The remaining notes are on the crystal's structure and ground state.", "The gap of an oxide of Zn, Cd, In or tetravalent Sn in r²SCAN is often half the real one."], "structure": {"cell": {"a": 3.249, "c": 41.285}, "sites": [["Zn", "3a", 0, 0, 0], ["Zn", "3a", 0, 0, 0.1222], ["Zn", "3a", 0, 0, 0.5184], ["In", "3a", 0, 0, 0.2592], ["Al", "3a", 0, 0, 0.3944], ["O", "3a", 0, 0, 0.0612], ["O", "3a", 0, 0, 0.1698], ["O", "3a", 0, 0, 0.349], ["O", "3a", 0, 0, 0.44], ["O", "3a", 0, 0, 0.5659], ["O", "3a", 0, 0, 0.9527]], "relaxed_in": "r²SCAN", "starting_structure": "a calculated one, made by putting other elements into a structure from the Materials Project or the Crystallography Open Database and relaxing it with the learned potential PET-OMat"}, "values": {"refractive_index_at_long_wavelengths": 1.87, "electronic_permittivity": 3.51, "refractive_index_at_589_nm": 1.92, "refractive_index_at_589_nm_by_polarisation": {"across c": 1.92, "along c": 1.91}, "birefringence_at_long_wavelengths": 0.01, "birefringence_at_589_nm": 0.011, "abbe_number": 24, "onset_of_direct_absorption_at_1_per_μm_eV": 3.15, "onset_above_band_gap_eV": 0.04, "onset_of_direct_absorption_at_10_per_μm_eV": 4.69, "direct_absorption_at_589_nm_per_μm": 0, "efficiency_of_an_ideal_solar_cell_0.5_μm_thick_by_direct_absorption_percent": 2.9}, "ground_state": {"method": "r²SCAN", "program": "dft", "energy_above_hull_meV_per_atom": 33, "magnetic_order": "none"}, "notes_on_the_results": {"notes": ["Every transition is moved up by 1.24 eV, which makes the least direct gap 3.11 eV, as in HSE06. That is also its band gap.", "The transition across r²SCAN's least direct gap, at Γ, is allowed: its Kane energy 2|p|²/m is 1.45 eV, as a mean over polarisations (2.2 across c and 0.00 along c). That is summed over the 2 transitions within about 0.03 eV of the lowest.", "Some polarisation reaches 1 per μm at 3.13 eV, and at 3.56 eV all of them do, a spread of 0.43 eV. By axis, it is first reached at 3.13 eV across c and 3.56 eV along c.", "Sunlight (AM1.5G) offers 1.3 mA/cm² above the band gap of 3.11 eV, of which a film 500 nm thick on a mirror, with no reflection at its front, absorbs 1.1. With only the radiative loss of a perfect absorber with that gap, a film's efficiency would be 2.9%."]}, "run_times": {"this_property": ["HSE06 single point with band energies (11 atoms, 100 k-points, bands at 1 k-point): 6.8 min on 16 vCPUs (AMD EPYC).", "r²SCAN single point with independent-particle optics, 2 runs (11 atoms, 169 k-points): 17 s (1 k-point for the optics, 16 empty bands) and 95 s (30 empty bands) on 4 vCPUs (AMD EPYC).", "Together these used 1.9 vCPU-hours."]}}